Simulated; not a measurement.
{"formula": "AuSe3", "space_group": "Pnma", "property": "Mössbauer parameters", "of": {"nucleus": "197Au"}, "method": {"name": "r²SCAN+rVV10", "program": "dft", "known_error": "Those of linear gold(I) were 11 to 38% too small, and those of square-planar gold(III) up to 1.9 mm/s off, most of all where the measured one is near zero."}, "notes": ["Spin–orbit coupling is left out, which can move the gradients at and beside Au. In our tests it moved some heavy elements' by next to nothing, and Bi's in Bi₂Se₃ by over half."], "values": {"sites": {"Au": {"isomer_shift_mm_per_s": null, "quadrupole_splitting_mm_per_s": 2.97, "Vzz_1e21_V_per_m2": 27.7, "asymmetry": 0.24, "Vzz_axis": "at 85° to its shortest bond (to Se)"}}}, "structure": {"cell": {"a": 7.456, "b": 7.073, "c": 8.184}, "sites": [["Au", "4c", 0.0806, 0.25, 0.2602], ["Se", "4c", 0.1576, 0.25, 0.8582], ["Se", "8d", 0.171, 0.519, 0.6808]], "relaxed_in": "r²SCAN+rVV10", "starting_structure": "a calculated one from the Alexandria database"}, "ground_state": {"method": "r²SCAN+rVV10", "program": "dft", "energy_above_hull_meV_per_atom": 127, "magnetic_order": "none"}, "notes_on_the_results": {"notes": ["The parameters are for atoms at rest. Velocities are for the γ ray of 77.3 keV. The splitting has the sign of eQVzz, for the ground level's tabulated quadrupole moment Q of +547 mb (Stone, IAEA, INDC(NDS)-0833, 2021).", "At Au the isomer shift comes out as +1.07 mm/s.", "By Löwdin's projections in the DFT code, Au's d orbitals hold 9.55 electrons, and dxy + dx²−y² − (dxz + dyz)/2 − dz² is −0.25, with z along the axis of Vzz. These counts move charge from anions to cations, so they compare only between sites with like neighbours, and to about 0.03 electron. A positive imbalance makes Vzz more positive, but uneven p orbitals, which aren't counted, often outweigh it.", "The isomer shift is against a source in Pt, from the density at the nucleus by a straight line that is fitted to the measured shifts of 12 sites. It misses those by nearly a fifth of their range, so the shift isn't given as a value."]}, "run_times": {"this_property": ["r²SCAN+rVV10 single point with electric field gradients (16 atoms, 490 k-points): 8.7 min on 4 vCPUs (Intel Xeon).", "r²SCAN+rVV10 single point with electric field gradients on a coarser k-mesh as a check (16 atoms, 200 k-points): 1.7 min on 4 vCPUs (Intel Xeon).", "r²SCAN+rVV10 single point (16 atoms, 200 k-points): 32 s on 16 vCPUs (Intel Xeon).", "Together these used 50 vCPU-minutes."]}}